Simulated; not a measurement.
{"material": "amorphous Si₁₁Te₈₉", "family": "selector and phase-change alloys", "design": {"base": "Te", "second": "Si", "second_percent": 11, "third": null, "third_percent": 0, "fourth": null, "fourth_percent": 0}, "nominal_atomic_percent": {"Si": 11.0, "Te": 89.0}, "method": "One cell of this glass, which learned potentials quenched from the melt and DFT then relaxed. One cell's values scatter about the glass's. The melts were cooled under a load, which was chosen to bring six trial glasses near their measured densities. So fast a quench leaves more disorder than a real glass has, and the composition may really crystallise or unmix. VASP then calculated the cells in r²SCAN+rVV10 at one k-point, without spin. A cell counts as relaxed if no force is over 0.15 eV/Å. A learned potential proposes how the ions follow a strain or a field, and directions in which it slides are pinned. That can leave one cell's modulus a fifth too high. The moduli are Voigt's averages, an upper bound. Neighbours are counted within 0.4 Å of the sum of their covalent radii but not across four-membered rings, and their means are over the atoms. The mean bond length averages each kind of bond's median. The formation energy is from the elements' crystals and molecules, whose runs had their own cutoff and k-meshes, with no correction. The electrons' responses are plain r²SCAN's. The spectrum is of independent electrons on a finer mesh, with the empty bands raised by HSE06's shift. Tauc's line is fitted where α is 100,000 to 400,000 per cm. The index is at 1550 nm, from that spectrum alone. The index leaves out the defects' absorption, below the Tauc gap or under 0.25 eV in r²SCAN. A nearly gapless cell's index can be a fifth from the others'.", "check_against_measurements": {"summary": "Against measurements on chalcogenide films and glasses, this method's mean error, and its root-mean-square error in a change, were: density 3% low and 4% (32 cases, and 1 with no value); Young's modulus 14% low and 20% (32 cases); index 7% high and 11% (18 cases); dielectric constant κ 4% high and 24% (8 cases, and 2 with no value); Tauc gap 22% low and 29% (27 cases). Over amorphous materials of all sorts, they were 1% high and 2% for 50 bond lengths, and 1% high and 13% for 53 coordination numbers. Between like materials the Tauc gap did no better than predicting no change. There were too few cases to judge dielectric constant κ. No formation energy or thermal conductivity was compared.", "properties": {"density": {"bar": "met", "least_change_taken_as_resolved": "10%"}, "Young's modulus": {"bar": "missed, with an error in a change of 20%, against a bar of 13% and 44% for predicting no change", "least_change_taken_as_resolved": "22%"}, "refractive index": {"bar": "missed, with an error in a change of 11%, against a bar of 3.5% and 22% for predicting no change", "least_change_taken_as_resolved": "13%"}, "mean bond length": {"bar": "missed, with an error in a change of 2.7% among films, against a bar of 2% and 22% for predicting no change", "least_change_taken_as_resolved": "4%"}, "mean coordination number": {"bar": "missed, with an error in a change of 13% (15% among films), against a bar of 10% and 69% for predicting no change", "least_change_taken_as_resolved": "17%"}}, "failed": {"Tauc gap, between like materials": "an error in a change of 29%, against a bar of 9% and 24% for predicting no change"}}, "atoms_in_the_cell": {"Si": 11, "Te": 89}, "density_g_per_cm3": 5.28, "youngs_modulus_gpa": 18.088, "mean_coordination": 2.42, "mean_bond_length_angstrom": 2.751, "formation_energy_ev_per_atom": 0.09, "bulk_modulus_gpa": 14.625, "shear_modulus_gpa": 6.99, "failures": [], "structure_from_the_learned_potential": {"cubic_cell_side_angstrom": 15.235, "positions_angstrom": {"Si": [[7.97, 7.092, 7.392], [7.174, 7.496, 0.495], [8.955, 8.495, 13.001], [10.339, 13.451, 4.615], [11.538, 0.919, 15.161], [10.75, 0.84, 2.129], [2.937, 11.056, 5.079], [5.657, 9.49, 7.571], [4.768, 1.701, 0.6], [0.248, 8.449, 8.562], [7.697, 7.277, 9.723]], "Te": [[3.362, 14.971, 12.53], [4.662, 12.41, 3.86], [12.917, 3.646, 3.454], [0.534, 0.925, 9.32], [12.514, 10.294, 2.687], [13.286, 14.278, 8.242], [0.948, 7.388, 14.332], [9.478, 4.093, 9.245], [7.219, 0.919, 5.042], [9.225, 13.584, 12.629], [2.48, 14.229, 8.697], [3.023, 12.52, 11.301], [0.137, 1.242, 6.087], [4.803, 7.861, 14.898], [5.17, 3.859, 7.237], [0.853, 4.328, 2.951], [0.165, 12.089, 8.189], [12.052, 7.024, 8.069], [10.738, 9.602, 14.408], [12.834, 9.251, 12.431], [11.726, 11.587, 5.61], [10.178, 2.895, 3.474], [5.025, 15.031, 6.181], [8.141, 9.868, 0.78], [6.033, 2.989, 14.093], [0.865, 3.808, 6.84], [12.857, 7.109, 1.352], [7.895, 2.978, 0.998], [9.483, 9.06, 6.902], [14.643, 13.611, 0.983], [1.967, 9.216, 10.201], [12.25, 14.635, 3.509], [9.849, 8.261, 10.659], [6.911, 9.957, 13.21], [6.055, 14.233, 12.987], [4.491, 1.417, 8.501], [2.604, 15.08, 3.413], [3.162, 11.127, 13.835], [3.596, 10.962, 7.526], [13.993, 1.369, 14.988], [6.896, 6.329, 2.675], [2.948, 4.121, 5.07], [7.698, 0.886, 9.665], [13.347, 3.059, 9.182], [11.453, 1.449, 7.923], [0.323, 7.41, 1.888], [9.606, 9.338, 3.309], [9.896, 2.353, 13.945], [8.648, 12.599, 2.99], [8.53, 6.223, 14.069], [0.316, 1.516, 3.269], [7.216, 4.939, 10.546], [5.765, 8.88, 10.049], [11.424, 13.749, 14.337], [2.317, 1.938, 0.01], [9.139, 14.621, 6.532], [2.24, 14.018, 0.826], [12.611, 6.584, 5.399], [7.482, 11.005, 6.754], [1.688, 6.593, 11.316], [11.049, 12.584, 8.191], [5.287, 14.487, 0.751], [1.262, 7.62, 6.386], [13.482, 9.937, 8.336], [15.045, 12.627, 11.675], [8.479, 15.085, 1.611], [0.513, 11.897, 5.101], [2.521, 4.654, 14.412], [3.796, 5.932, 1.481], [13.377, 5.046, 12.906], [14.484, 6.41, 9.64], [9.645, 6.565, 3.113], [10.294, 0.101, 10.536], [4.546, 10.294, 1.91], [6.654, 13.641, 10.222], [3.555, 3.107, 10.99], [13.072, 4.357, 0.652], [14.854, 0.12, 12.031], [14.276, 8.73, 4.896], [8.969, 4.948, 6.572], [0.663, 3.732, 12.099], [3.129, 8.823, 3.918], [11.828, 2.977, 11.779], [5.484, 2.755, 2.777], [12.345, 11.788, 11.539], [5.73, 7.342, 6.241], [3.608, 5.293, 9.265], [0.551, 10.152, 13.865], [0.074, 11.139, 2.198]]}}, "structure_relaxed_by_dft": {"cubic_cell_side_angstrom": 15.423, "positions_angstrom": {"Si": [[8.159, 7.229, 7.485], [7.143, 7.55, 0.543], [9.044, 8.741, 13.185], [10.707, 13.498, 4.542], [11.636, 0.933, 15.356], [10.909, 0.946, 2.173], [2.956, 11.076, 5.201], [5.803, 9.584, 7.668], [4.785, 1.699, 0.754], [0.215, 8.432, 8.726], [7.913, 7.462, 9.851]], "Te": [[3.379, 15.094, 12.706], [4.52, 12.503, 3.837], [13.093, 3.888, 3.53], [0.562, 0.988, 9.404], [12.667, 10.67, 2.711], [13.45, 14.57, 8.258], [0.941, 7.61, 14.58], [9.963, 4.494, 9.566], [6.727, 0.639, 4.444], [9.323, 13.739, 12.898], [2.37, 14.464, 8.684], [3.023, 12.663, 11.455], [0.145, 1.191, 5.965], [4.698, 7.739, 15.29], [5.194, 3.625, 7.547], [1.179, 4.29, 3.126], [0.314, 12.238, 8.238], [12.138, 7.468, 8.348], [10.753, 10.048, 14.54], [12.783, 9.879, 12.61], [12.172, 11.612, 5.416], [10.426, 3.048, 3.513], [4.916, 15.125, 6.29], [7.895, 10.012, 0.756], [5.998, 3.104, 14.476], [0.759, 3.696, 6.886], [12.902, 7.309, 1.15], [8.217, 3.025, 0.786], [9.627, 9.206, 6.659], [14.827, 14.0, 0.843], [2.104, 9.081, 10.205], [12.483, 14.91, 3.446], [10.005, 8.491, 10.869], [6.935, 10.084, 13.395], [6.155, 14.482, 13.142], [4.781, 1.19, 8.792], [2.484, 15.148, 3.496], [3.192, 11.323, 14.001], [3.716, 11.006, 7.63], [14.032, 1.539, 15.12], [7.202, 6.242, 2.665], [3.077, 3.894, 5.335], [8.058, 0.753, 9.812], [13.374, 3.363, 9.244], [11.725, 1.435, 8.124], [0.096, 7.732, 1.836], [9.558, 9.406, 3.399], [9.952, 2.302, 14.014], [8.902, 12.783, 2.978], [8.663, 6.469, 14.262], [0.381, 1.62, 3.134], [7.453, 5.076, 10.582], [5.952, 9.038, 10.18], [11.523, 13.924, 14.627], [2.349, 1.88, 15.418], [9.544, 14.55, 6.529], [2.299, 14.204, 0.839], [12.502, 6.344, 5.737], [7.603, 11.131, 6.825], [1.663, 6.501, 11.444], [11.114, 12.926, 8.238], [5.365, 14.689, 0.758], [1.209, 7.515, 6.555], [13.647, 9.968, 8.393], [15.218, 12.807, 11.572], [8.58, 15.409, 1.78], [0.563, 11.941, 5.377], [2.408, 4.658, 14.722], [3.721, 5.773, 1.657], [13.672, 5.169, 13.161], [14.545, 6.542, 10.006], [9.962, 6.799, 2.785], [10.522, 0.054, 10.934], [4.326, 10.318, 1.914], [6.86, 13.79, 10.44], [3.532, 2.899, 11.211], [13.315, 4.447, 0.667], [15.207, 0.121, 12.003], [14.43, 8.157, 4.967], [9.19, 5.048, 6.802], [0.744, 3.67, 12.317], [3.041, 8.844, 3.982], [12.024, 3.306, 11.874], [5.564, 2.786, 2.992], [12.393, 12.336, 11.35], [5.882, 7.396, 6.403], [3.606, 5.17, 9.575], [0.62, 10.328, 13.903], [15.27, 11.458, 2.117]]}}, "run_times": ["melt and quench on a learned NEP in LAMMPS, and an anneal on PET-MAD-S 1.6, 6 runs (100 atoms): 1,005 to 1,148 s each on 4 vCPUs (AMD EPYC).", "r²SCAN+rVV10 relaxation in VASP, 6 runs (100 atoms): 1,029 to 2,145 s each on 16 vCPUs (AMD EPYC, Intel Xeon).", "a step, with no result, 4 runs: 82 to 144 s each on 16 vCPUs (AMD EPYC, Intel Xeon).", "r²SCAN+rVV10 elastic constants in VASP, 6 runs (100 atoms): 1,068 to 2,485 s each on 16 vCPUs (AMD EPYC, Intel Xeon).", "HSE06 levels in VASP, 4 runs (100 atoms): 178 to 232 s each on 16 vCPUs (AMD EPYC, Intel Xeon).", "r²SCAN optical spectrum in VASP, 4 runs (100 atoms): 479 to 657 s each on 16 vCPUs (AMD EPYC, Intel Xeon)."]}